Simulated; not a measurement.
{"formula": "MgGaAlGe", "space_group": "R3m", "property": "optical response and colour of a metal", "method": {"name": "r²SCAN", "program": "dft", "known_error": "In our tests on 21 metals, its reflectance near 633 nm missed the measured one by 4 percentage points in the median, but by 19 to 28 in copper, TiN and AuAl₂, and in an earlier test by 38 in VN."}, "notes": ["The spectrum is that of independent particles, without local fields or spin–orbit coupling. The free electrons' damping isn't calculated, but taken as 0.1 eV. The transitions between bands are smeared by 0.1 eV, and their lifetimes, which would smooth peaks and dips, are left out.", "A reflectance is a flat surface's at normal incidence, and the colour is that of its mirror reflection in daylight. They and ε are means over polarisations. The film is free-standing and has that mean ε, and the sunlight is AM1.5G. The sphere is far smaller than the wavelength, and a value for a range is a mean over photon energy. The dip is the lowest clear local minimum from 390 to 750 nm, and its place is only rough.", "The lowest plasmon is taken as the first energy at which ε₁ rises through zero with an ε₂ under 2, or under 5 if that zero is sharp. The strongest peak of energy loss can lie far higher. Over 8 eV ε₁ often grazes zero, so the plasmon can be many eV wide, and another zero could have counted. Its energy hasn't been tested against measurement."], "values": {"unscreened_plasma_energy_of_free_electrons_eV": 5.25, "least_unscreened_plasma_energy_over_polarisations_eV": 2.83, "polarisation_of_plasmon_and_onset": "across c", "lowest_plasmon_eV": 14.23, "interband_onset_eV": null, "reflectance_percent": {"450 nm": 51, "550 nm": 45, "633 nm": 47, "650 nm": 48}, "permittivity_at_633_nm": {"ε1": 11, "ε2": 19}, "dip_in_reflectance": {"wavelength_nm": 540, "reflectance_percent": 45}, "interband_ε2": {"0.5 eV": 0.27, "0.75 eV": 0.21, "1 eV": 2.5, "1.25 eV": 6.0, "1.5 eV": 24, "2 eV": 19, "3 eV": 29, "5 eV": 5.6}, "colour_CIELAB": {"L*": 74, "a*": 3, "b*": -4, "C*": 6}, "sunlight_absorbed_by_an_opaque_piece_percent": 45, "daylight_through_a_10_nm_film_percent": 22, "width_of_hyperbolic_range_eV": 0.54, "absorption_of_a_small_sphere_in_water_um2_per_um3": {"400 to 700 nm": 9.8, "700 to 1350 nm": 6.0}, "mean_interband_ε2_from_800_to_2500_nm": 5.6}, "structure": {"cell": {"a": 3.997, "c": 17.772}, "sites": [["Mg", "3a", 0, 0, 0], ["Ga", "3a", 0, 0, 0.4273], ["Al", "3a", 0, 0, 0.8357], ["Ge", "3a", 0, 0, 0.569]], "relaxed_in": "r²SCAN", "starting_structure": "a calculated one from the Alexandria database"}, "ground_state": {"method": "r²SCAN", "program": "dft", "energy_above_hull_meV_per_atom": 113, "magnetic_order": "none"}, "notes_on_the_results": {"notes": ["The free electrons' plasma energy is 5.25 eV (6.1 across c and 2.8 along c). The plasmon is given for light polarised across c, where the crystal conducts best. That polarisation's ε₁ first rises through zero at 1.20 eV, but with an ε₂ of 6.2 that is too damped to count as a plasmon. The lowest zero that is sharp, or has little loss, is the plasmon at 14.23 eV.", "Up to 8 eV, the mean ε₂ of the transitions between bands has local peaks of 25 at 1.6 eV and 33 at 3.3 eV. For light polarised across c, the ε₂ of the transitions between bands is already over 1 at 0.3 eV, the lowest energy that is looked at, so no onset is given. But it falls under 1 higher up. Counting only energies below 5 eV, it stays there longest from 0.38 eV, and that stretch ends at 0.92 eV. A clear window, in which it stays under 1 just above the plasmon, is looked for only where the plasmon lies under 5 eV.", "At 633 nm, by axis, ε is 1.9 + 12i across c and 29 + 32i along c. Depending on the polarisation, it reflects 42% across c and 57% along c, a contrast of 15 points.", "Between 0.5 and 5 eV, a small sphere of it in water absorbs with its most prominent peak at 1.15 eV, where its cross-section for each volume is 14 μm² per μm³ and ε is −3.5 + 5.8i for the polarisation that absorbs most. By 5 eV that cross-section has risen further, to 52. The sphere's plasmon needs ε₁ near −3.5 and a small ε₂.", "From 0.57 eV to 1.11 eV the crystal is hyperbolic: ε₁ is negative for one polarisation and positive for another, and in both larger in size than ε₂. The loss matters least at 0.72 eV, where ε is −52 + 10i across c and 15 + 2.2i along c. Its lower end is set by the positive ε₁, and just beyond it ε is 3.6 + 4.4i along c. Its upper end is set by the negative ε₁, and just beyond it ε is −5.6 + 5.6i across c."]}, "run_times": {"this_property": ["r²SCAN single point with independent-particle optics (4 atoms, 864 k-points, 46 bands, k·p interpolation between the k-points): 65 s on 4 vCPUs (Intel Xeon)."]}}